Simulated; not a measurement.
{"formula": "PtAuSe4", "space_group": "C2/m", "property": "one free layer's structure and bands, and the energy to peel it off the crystal", "method": {"name": "r²SCAN+rVV10", "program": "dft", "known_error": "In our tests its exfoliation energies lay within the wide scatter of measurements for three crystals and 35% under the one measurement for a fourth, and of gapless layers only graphene has been compared, whose work function it put 0.3 eV too low."}, "notes": ["Energies are for each Å² that the layer has in the crystal.", "The layer's values leave out spin–orbit coupling.", "The shortest contact between the crystal's layers is Se–Se.", "The layer was relaxed with about 14 Å of vacuum between its images, keeping its symmetry, and wasn't tested for distortions or unstable vibrations. Its cell is converged to about 0.3% by its stress, with any steps made between relaxations in fixed cells.", "The space group and the ground state are the bulk crystal's, as are the sizes of the errors in the later notes, though their warnings about the method hold for the layer too."], "structure": {"free_layer": {"layer_group_in_its_standard_setting": "p2/m11", "cell": {"a": 3.694, "b": 6.496, "gamma": 90.0}, "columns": ["element", "x", "y", "height_Å"], "atoms": [["Pt", 0.0, 0.0, 0.0], ["Au", 0.5, 0.5, 0.0], ["Se", 0.5, 0.8642, -1.426], ["Se", 0.0, 0.3214, -1.326], ["Se", 0.0, 0.6786, 1.326], ["Se", 0.5, 0.1358, 1.426]], "relaxed_in": "r²SCAN+rVV10"}, "bulk_crystal": {"cell": {"a": 11.764, "b": 3.79, "c": 6.665, "beta": 123.72}, "sites": [["Pt", "2a", 0, 0, 0], ["Au", "2d", 0, 0.5, 0.5], ["Se", "4i", 0.1488, 0, 0.837], ["Se", "4i", 0.3737, 0, 0.7094]], "relaxed_in": "r²SCAN+rVV10", "starting_structure": "a calculated one from the Alexandria database"}}, "values": {"exfoliation_energy_meV_per_Å2": 34.4, "exfoliation_energy_meV_per_atom": 145, "exfoliation_energy_without_relaxing_the_layer_meV_per_Å2": 45.6, "layer_band_gap_eV": 0.0, "layer_states_at_fermi_level_per_eV_per_atom": 0.35, "layer_work_function_eV": 5.28, "layer_magnetic_order": "none", "layer_thickness_between_outermost_nuclei_Å": 2.85, "layer_strain_when_freed_percent": -2.5, "layer_spacing_in_the_crystal_Å": 4.89, "shortest_contact_between_layers_Å": 2.87}, "ground_state": {"method": "r²SCAN+rVV10", "program": "dft", "energy_above_hull_meV_per_atom": 47, "magnetic_order": "none"}, "run_times": {"this_property": ["r²SCAN+rVV10 single point, 13 runs (6 atoms): from 14 s (135 k-points, spin-polarised, cell with vacuum) to 35 s (1,890 k-points) on 16 vCPUs (AMD EPYC), summing to 6.1 min.", "r²SCAN+rVV10 single point, 2 runs (6 atoms, 135 k-points, cell with vacuum): 21 to 24 s each on 4 vCPUs (AMD EPYC).", "r²SCAN+rVV10 relaxation in a fixed cell, 5 runs (6 atoms, 135 k-points, cell with vacuum): from 13 s (5 steps) to 17 s (6 steps) on 16 vCPUs (AMD EPYC), summing to 72 s.", "r²SCAN+rVV10 single point with band energies (6 atoms, 135 k-points, bands at 161 k-points, cell with vacuum): 15 s on 16 vCPUs (AMD EPYC).", "Together these used 2.1 vCPU-hours."]}}